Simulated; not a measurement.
{"material": "amorphous SiO₂/largely crystalline HfO₂ with an oxide layer of 50% In and 50% Th", "family": "dipole layers between amorphous silica and largely crystalline hafnia", "design": {"dopant": "Th", "codopant": "In", "share": 50}, "added_cations_1e14_per_cm2": {"In": 3.63, "Th": 3.63}, "method": "Learned potentials made this structure. NEP89 quenched the two films, and PET-MAD relaxed them, and then, with every mass set to 25 u, melted the middle of the stack at 5000 K, held it at 3200 K for 4.5 ps, cooled it to 1400 K in 9 ps and then to 100 K, and relaxed it. r²SCAN at 500 eV (PAW, Γ point, dipole correction) then relaxed it for up to 12 steps, towards 0.12 eV/Å. Atoms tagged 0 stayed where the potentials put them, and those tagged 2 moved as one body. The undoped stacks' and crystalline oxides' values were calculated beforehand in the DFT code, with the same PAW files. A threshold shift is the vacuum step of a blank, which is the same stack with a layer of HfO₂, less this stack's.", "check_against_measurements": "This method missed its check: for six elements, differences between mean shifts were 0.32 V off, where 0.25 was allowed and predicting no change gives 0.44. That supports a large change's direction, and not its size. The other quantities are unchecked. No measured shift was compared for In. No measured shift was compared for Th.", "limits": "There is no silicon channel, gate metal or fixed charge, and the layer was put at the interface by hand. The potentials have no explicit long-range electrostatics. PET-MAD's energies favour large dipoles more than r²SCAN's do, so it probably exaggerates differences between layers. The slab's free faces can set its gap. The melt's height is fixed by an assumed volume for each oxide, which the added thickness mostly repeats.", "note": "This is one small glass. Its step scatters from glass to glass by 0.6 to 1.2 V, depending on the layer, so only the mean of many is a prediction. A state's shares are as the DFT code divides it among the atoms, and another division would give other shares.", "zero_of_the_shifts": "The blank only adds HfO₂ to HfO₂, which should shift nothing, yet its vacuum step lies 0.26 ± 0.05 V from that of the stack with no layer, for an unknown cause. So the zero of these shifts is unsure by about that much, and those from the blank were mostly more negative than the measured ones. This layer's mean shift is negative from the blank and positive from the stack with no layer, so the calculation doesn't show which way it moves a threshold.", "threshold_shift_of_all_cells_V": {"mean": -0.2, "standard_error": 0.065, "cells": 126, "mean_from_the_stack_with_no_layer": 0.063}, "r2SCAN": {"vacuum_step_hafnia_less_silica_eV": -1.257, "slab_gap_eV": 3.598, "highest_filled_state_shares": {"O": 0.94, "Si": 0.0, "Hf": 0.05, "Th": 0.02, "In": 0.0}, "lowest_empty_state_shares": {"O": 0.57, "Si": 0.03, "Hf": 0.07, "Th": 0.05, "In": 0.28}, "threshold_shift_V": -0.327, "largest_force_left_eV_per_angstrom": 0.421, "dopants": {"In": {"effective_coordination_number": 5.09, "oxygen_bond_angstrom": 2.149, "share_of_its_oxygens_on_Si": 0.33, "share_of_its_oxygens_on_Hf": 0.72}, "Th": {"effective_coordination_number": 5.98, "oxygen_bond_angstrom": 2.364, "share_of_its_oxygens_on_Si": 0.22, "share_of_its_oxygens_on_Hf": 0.83}}, "Si_O_Si_bridges": 43, "oxygens_on_one_Si": 11, "O_O_bonds": 0}, "structure_from_the_learned_potentials": {"cell_angstrom": [10.5, 10.5, 29.0], "elements": "O O Si O O O O Si O O O Si O O O Si O Si Si O O O O O O O Si O Si Si O O O Si O O Si O Si O Si O O O O Si O O Si O Si O O O O Si O O Si O O Si Si O O Si Si O Si Si O O O Hf O Hf O Hf Hf Hf Hf Hf O O O O O Hf O O O O O O O Hf O Hf O Hf O Hf O O Hf O Hf O Hf O O O Hf O O O O Hf O O O O O Hf O Hf Hf O O O Hf O Hf O O O O Hf O Hf O O O O Th O O O O O In O O O O O O O In In O O Th Th Th In", "tags": "0111011001111001111101001101100101010000011001100000110001111011000011011112221212222212111212112221222111221211112221221212112112111111222221211111111111111111111111", "positions_angstrom": [[8.967, 6.445, 8.159], [10.204, 1.272, 14.706], [1.502, 3.609, 11.809], [4.804, 6.897, 9.667], [9.405, 0.626, 8.045], [9.154, 4.872, 10.252], [1.91, 4.983, 12.516], [9.169, 3.607, 6.29], [5.308, 5.463, 5.332], [8.478, 2.48, 10.578], [5.14, 9.25, 10.702], [4.298, 7.838, 10.901], [3.965, 4.758, 16.221], [7.286, 8.563, 7.923], [1.901, 3.538, 7.572], [5.145, 6.477, 13.634], [0.168, 8.395, 11.576], [2.073, 4.362, 8.935], [9.785, 10.21, 9.31], [4.984, 7.263, 12.245], [4.008, 9.13, 7.412], [3.67, 4.675, 9.097], [6.119, 5.39, 7.764], [0.86, 5.498, 8.833], [2.769, 9.658, 9.705], [8.534, 10.361, 10.329], [3.455, 10.267, 8.408], [9.349, 6.237, 12.416], [1.622, 9.245, 10.909], [6.698, 5.622, 6.212], [3.082, 10.198, 5.25], [0.607, 10.42, 10.177], [2.336, 0.606, 7.584], [9.139, 7.652, 11.72], [7.866, 4.524, 5.865], [8.814, 9.701, 18.195], [9.377, 0.523, 6.418], [7.292, 7.122, 5.857], [1.704, 3.716, 5.97], [3.676, 7.601, 5.116], [1.979, 0.696, 5.989], [5.283, 4.895, 13.475], [8.414, 8.701, 12.76], [3.804, 6.419, 7.296], [4.608, 0.813, 8.93], [2.801, 0.927, 12.75], [6.376, 0.992, 11.085], [8.884, 2.026, 5.966], [8.414, 7.812, 8.834], [9.402, 3.874, 7.876], [4.685, 5.792, 8.487], [0.396, 0.261, 5.841], [1.753, 3.454, 10.225], [1.814, 10.151, 12.387], [2.661, 4.949, 5.407], [9.754, 5.168, 8.78], [0.123, 4.007, 5.608], [3.834, 6.831, 14.553], [7.981, 1.09, 11.19], [8.066, 3.819, 12.79], [8.163, 7.568, 10.41], [7.172, 8.71, 6.289], [8.946, 3.787, 11.434], [4.03, 0.851, 11.725], [8.358, 9.813, 5.92], [4.127, 9.036, 5.795], [3.829, 6.07, 5.714], [2.122, 2.226, 5.413], [3.152, 6.094, 15.804], [5.003, 0.359, 10.513], [5.762, 9.239, 5.623], [9.776, 8.703, 8.745], [7.373, 4.452, 20.28], [8.534, 2.565, 14.357], [7.308, 4.22, 15.71], [3.844, 9.481, 22.349], [0.342, 5.6, 23.829], [2.091, 1.645, 23.452], [0.571, 7.326, 16.477], [7.34, 4.237, 22.359], [5.813, 5.633, 19.778], [2.092, 6.897, 23.457], [9.082, 5.648, 21.877], [7.344, 8.045, 23.883], [9.08, 0.397, 21.866], [0.342, 8.043, 23.879], [6.566, 1.8, 14.325], [0.342, 4.234, 22.354], [0.319, 10.05, 20.212], [8.495, 2.101, 16.467], [0.441, 9.284, 15.952], [5.595, 8.367, 22.068], [8.272, 9.899, 15.14], [2.091, 5.646, 21.873], [9.881, 6.976, 14.916], [9.242, 5.674, 19.744], [7.339, 2.792, 23.881], [7.341, 9.483, 22.349], [9.088, 3.121, 22.065], [7.353, 3.167, 17.741], [9.091, 8.367, 22.065], [0.341, 9.482, 22.35], [7.336, 0.35, 23.823], [3.016, 7.376, 19.664], [7.237, 8.354, 18.412], [2.392, 2.194, 17.302], [9.088, 1.646, 23.451], [5.59, 3.12, 22.067], [3.901, 8.451, 18.373], [5.593, 5.649, 21.875], [4.177, 1.91, 19.332], [3.873, 9.829, 20.13], [3.849, 3.573, 18.084], [5.448, 7.159, 18.415], [3.843, 0.347, 23.822], [2.093, 3.118, 22.062], [0.342, 2.79, 23.874], [9.053, 0.435, 19.732], [5.589, 0.398, 21.863], [3.842, 8.042, 23.879], [7.3, 1.665, 19.137], [2.092, 8.368, 22.065], [3.941, 4.65, 20.078], [5.593, 6.896, 23.462], [5.637, 9.751, 18.223], [3.785, 0.735, 16.191], [5.59, 1.643, 23.452], [5.1, 9.918, 15.533], [4.998, 2.303, 16.651], [0.334, 0.35, 23.822], [5.622, 0.53, 19.761], [9.958, 4.033, 15.042], [1.791, 5.857, 19.827], [7.588, 6.941, 19.778], [7.325, 9.764, 20.253], [10.377, 1.506, 18.446], [7.339, 5.6, 23.839], [9.091, 6.898, 23.461], [3.839, 2.79, 23.881], [3.842, 4.234, 22.356], [2.089, 0.395, 21.869], [6.426, 7.238, 14.335], [3.842, 5.6, 23.831], [1.574, 5.728, 15.492], [10.178, 9.793, 13.724], [2.848, 10.083, 17.614], [0.305, 4.325, 20.239], [8.48, 0.924, 12.755], [0.001, 6.05, 17.843], [0.201, 6.96, 20.169], [0.286, 5.446, 13.668], [8.907, 4.208, 18.202], [2.777, 7.316, 16.886], [8.021, 7.364, 16.975], [2.135, 4.626, 18.19], [10.402, 3.454, 12.107], [2.118, 2.342, 12.559], [5.762, 4.346, 18.194], [7.923, 6.202, 15.322], [5.469, 3.534, 14.933], [2.692, 7.943, 11.235], [3.132, 0.87, 14.333], [2.041, 0.79, 19.408], [0.349, 3.677, 17.117], [6.545, 9.921, 13.949], [9.6, 0.31, 16.63]]}, "structure_after_r2SCAN": {"cell_angstrom": [10.5, 10.5, 29.0], "elements": "O O Si O O O O Si O O O Si O O O Si O Si Si O O O O O O O Si O Si Si O O O Si O O Si O Si O Si O O O O Si O O Si O Si O O O O Si O O Si O O Si Si O O Si Si O Si Si O O O Hf O Hf O Hf Hf Hf Hf Hf O O O O O Hf O O O O O O O Hf O Hf O Hf O Hf O O Hf O Hf O Hf O O O Hf O O O O Hf O O O O O Hf O Hf Hf O O O Hf O Hf O O O O Hf O Hf O O O O Th O O O O O In O O O O O O O In In O O Th Th Th In", "tags": "0111011001111001111101001101100101010000011001100000110001111011000011011112221212222212111212112221222111221211112221221212112112111111222221211111111111111111111111", "positions_angstrom": [[8.967, 6.445, 8.159], [10.339, 1.555, 14.61], [1.379, 3.507, 11.733], [4.881, 6.861, 9.69], [9.405, 0.626, 8.045], [9.163, 4.965, 10.269], [1.978, 4.837, 12.397], [9.169, 3.607, 6.29], [5.308, 5.463, 5.332], [8.362, 2.575, 10.49], [5.101, 9.282, 10.622], [4.36, 7.829, 10.895], [4.003, 4.82, 16.057], [7.286, 8.563, 7.923], [1.901, 3.538, 7.572], [5.266, 6.618, 13.664], [0.228, 8.205, 11.507], [2.059, 4.355, 8.935], [9.784, 10.211, 9.31], [5.092, 7.454, 12.287], [4.008, 9.13, 7.412], [3.645, 4.696, 9.116], [6.119, 5.39, 7.764], [0.86, 5.498, 8.833], [2.702, 9.606, 9.64], [8.493, 10.423, 10.261], [3.455, 10.267, 8.408], [9.188, 6.316, 12.584], [1.641, 9.131, 10.862], [6.698, 5.622, 6.212], [3.082, 10.198, 5.25], [0.556, 10.352, 10.273], [2.336, 0.606, 7.584], [9.13, 7.696, 11.73], [7.866, 4.524, 5.865], [9.124, 9.772, 17.911], [9.377, 0.523, 6.418], [7.292, 7.122, 5.857], [1.704, 3.716, 5.97], [3.676, 7.601, 5.116], [1.979, 0.696, 5.989], [5.313, 5.046, 13.394], [8.503, 8.86, 12.678], [3.804, 6.419, 7.296], [4.608, 0.813, 8.93], [2.785, 0.89, 12.616], [6.387, 0.953, 11.182], [8.884, 2.026, 5.966], [8.414, 7.812, 8.834], [9.402, 3.874, 7.876], [4.685, 5.792, 8.487], [0.396, 0.261, 5.841], [1.659, 3.384, 10.155], [1.938, 10.005, 12.328], [2.661, 4.949, 5.407], [9.754, 5.168, 8.78], [0.123, 4.007, 5.608], [3.968, 7.019, 14.596], [8.0, 1.159, 11.143], [7.946, 3.941, 12.707], [8.162, 7.583, 10.417], [7.172, 8.71, 6.289], [8.852, 3.85, 11.39], [3.99, 0.974, 11.581], [8.358, 9.813, 5.92], [4.127, 9.036, 5.795], [3.829, 6.07, 5.714], [2.122, 2.226, 5.413], [3.223, 6.22, 15.788], [5.03, 0.388, 10.488], [5.762, 9.239, 5.623], [9.773, 8.704, 8.745], [7.554, 4.55, 19.87], [8.624, 2.779, 14.286], [7.422, 4.32, 15.584], [4.125, 9.551, 22.03], [0.623, 5.67, 23.51], [2.372, 1.715, 23.134], [0.454, 7.608, 16.331], [7.62, 4.307, 22.04], [5.902, 5.818, 19.43], [2.373, 6.967, 23.138], [9.363, 5.718, 21.559], [7.625, 8.115, 23.565], [9.36, 0.467, 21.547], [0.622, 8.113, 23.561], [6.74, 1.907, 14.268], [0.622, 4.304, 22.036], [0.567, 10.076, 19.911], [8.745, 2.396, 16.411], [0.683, 9.564, 15.913], [5.875, 8.437, 21.75], [8.45, 10.076, 15.07], [2.372, 5.716, 21.555], [10.422, 7.572, 14.416], [9.596, 5.9, 19.48], [7.62, 2.862, 23.563], [7.622, 9.553, 22.03], [9.369, 3.191, 21.747], [7.621, 3.456, 17.758], [9.372, 8.437, 21.746], [0.621, 9.552, 22.032], [7.617, 0.42, 23.505], [3.976, 7.076, 19.555], [7.608, 8.388, 17.95], [2.514, 2.206, 17.108], [9.368, 1.716, 23.133], [5.871, 3.19, 21.749], [4.284, 8.47, 18.146], [5.874, 5.719, 21.557], [4.421, 1.872, 19.047], [4.173, 9.801, 19.849], [4.072, 3.579, 17.888], [5.876, 7.224, 17.81], [4.124, 0.417, 23.503], [2.374, 3.188, 21.744], [0.623, 2.86, 23.556], [9.295, 0.504, 19.475], [5.87, 0.468, 21.545], [4.123, 8.112, 23.561], [7.557, 1.756, 18.934], [2.373, 8.438, 21.746], [4.248, 4.533, 19.844], [5.874, 6.966, 23.143], [5.978, 9.764, 17.927], [3.846, 0.799, 16.005], [5.87, 1.713, 23.133], [5.176, 9.993, 15.356], [5.066, 2.348, 16.408], [0.614, 0.42, 23.503], [5.922, 0.558, 19.455], [9.902, 4.564, 14.83], [2.123, 6.05, 19.491], [7.882, 7.077, 19.37], [7.605, 9.801, 19.936], [10.593, 1.679, 18.329], [7.619, 5.67, 23.521], [9.371, 6.968, 23.142], [4.119, 2.86, 23.563], [4.123, 4.304, 22.037], [2.37, 0.465, 21.55], [6.609, 7.288, 14.348], [4.122, 5.67, 23.512], [1.648, 5.91, 15.403], [10.308, 9.936, 13.65], [3.118, 10.07, 17.457], [0.627, 4.531, 19.96], [8.604, 1.052, 12.656], [0.451, 6.166, 17.77], [0.595, 7.198, 19.947], [0.576, 5.786, 13.462], [9.225, 4.51, 17.939], [2.925, 7.332, 16.989], [8.826, 7.417, 16.566], [2.379, 4.621, 18.033], [10.289, 3.488, 12.082], [1.836, 2.138, 12.412], [5.908, 4.49, 17.887], [8.293, 6.15, 14.804], [5.585, 3.669, 14.83], [2.743, 7.848, 11.166], [3.171, 0.917, 14.166], [2.274, 0.822, 19.164], [0.598, 3.885, 16.887], [6.688, 10.078, 13.859], [9.819, 0.608, 16.476]]}, "run_times": ["melt and quench of 2 cells with the learned potential PET-MAD, 64 runs (166 atoms): 2,127 to 7,478 s each on 4 vCPUs (AMD EPYC, Intel Xeon).", "r²SCAN relaxation, 128 runs (166 atoms): 109 to 1,569 s each on 16 vCPUs (AMD EPYC, Intel Xeon).", "HSE06 single point, 4 runs (166 atoms): 486 to 1,029 s each on 16 vCPUs (AMD EPYC, Intel Xeon)."]}